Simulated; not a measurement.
{"formula": "LuFe6Sn6", "space_group": "P6/mmm", "property": "orbital make-up of the electronic states", "method": {"name": "r²SCAN, with Löwdin's projections of the states", "program": "our DFT code", "known_error": "In our tests on 61 crystals, our DFT code and VASP agreed within 0.05 eV on a centre and 1 point on a share nine times in ten, but another choice of orbitals often changes a share by 10 to 60% of itself, and typically moves a centre by 0.1 eV, or by 0.3 for an early metal's d and 0.7 for a metal's p."}, "notes": ["Our DFT code projects the states on free atoms' orbitals, made orthogonal by Löwdin's method, and our own script averages over energy, so counts and shares are approximate.", "A shell's centre is the mean energy of the middle 80% of its filled states, over all its element's atoms, and its marks are the means around their 10% and 90% points. Its count includes its share of the bonds, so a formally empty shell has one too.", "Energies are from the Fermi level, and states are counted down to −12 eV, or −17 for Lu 5d, Sn 5s and Sn 5p. A shell may have gaps between its marks, so its centre is a mean and needn't be a level. Weight in a distant band can pull a mark far out, and the centre too.", "Densities of states are of both spins, and are converged to about 5%, except beside narrow peaks and in dips. Those at the Fermi level are averaged over about 0.1 eV, so beside a steep edge they take in its tail.", "The rest of the states lies in shells that aren't named, such as most elements' outer s, or in no orbital, as between the atoms. Most metals' empty p shells aren't projected on, so their neighbours' counts and shares take in part of that weight.", "The d shell of Lu is wide enough to take in part of the neighbours' states, so its weight in the filled states and at the Fermi level can be too high.", "r²SCAN puts Lu's filled 4f levels too high, so their centre is too shallow.", "These states are calculated without spin–orbit coupling, which would split Lu 4f and Sn 5p.", "The remaining notes are on the crystal's structure and ground state.", "r²SCAN puts the magnetic metals Cr, Fe and Co too low in energy beside many of their compounds, so one that has been made can seem unstable, most of all where that element is among its competing phases. r²SCAN puts grey tin, the reference for Sn, about 0.1 eV per atom too far below white tin, the metal (against the real difference in Mehl et al., arXiv:2010.07168). So a metal's formation energy can be about 0.1 eV too high for each Sn atom, as our fit to measured intermetallics also finds, with a wide scatter. That changes its energy above the hull only where elemental Sn is a competing phase.", "r²SCAN can give a metal moments that are too large, or that the real one lacks, and can choose the wrong order."], "structure": {"cell": {"a": 5.395, "c": 8.932}, "sites": [["Lu", "1a", 0, 0, 0], ["Fe", "6i", 0.5, 0, 0.2468], ["Sn", "2c", "1/3", "2/3", 0], ["Sn", "2d", "1/3", "2/3", 0.5], ["Sn", "2e", 0, 0, 0.3347]], "relaxed_in": "r²SCAN", "starting_structure": "a calculated one from the Materials Project"}, "values": {"filled_shells": {"Lu 5d": {"electrons_per_atom": 2.6, "centre_eV": -3.1, "lower_mark_eV": -8.4, "upper_mark_eV": -0.6}, "Lu 4f": {"electrons_per_atom": 14.0, "centre_eV": -5.4, "lower_mark_eV": -5.4, "upper_mark_eV": -5.3}, "Fe 3d": {"electrons_per_atom": 6.8, "centre_eV": -2.92, "lower_mark_eV": -4.7, "upper_mark_eV": -1.0}, "Sn 5s": {"electrons_per_atom": 1.4, "centre_eV": -8.13, "lower_mark_eV": -10.9, "upper_mark_eV": -3.4}, "Sn 5p": {"electrons_per_atom": 2.9, "centre_eV": -3.89, "lower_mark_eV": -8.0, "upper_mark_eV": -1.2}}, "states_at_the_fermi_level_per_eV_per_atom": 0.42, "mean_states_per_eV_per_atom_in_ranges_from_the_fermi_level": {"−1.5 to 0 eV": 0.62, "−0.3 to 0 eV": 0.28, "0 to 0.3 eV": 0.46, "0 to 1.5 eV": 0.84}, "shares_at_the_fermi_level_percent": {"Fe 3d": 59, "Sn 5p": 18, "Lu 5d": 13, "Sn 5s": 4, "the rest": 6}, "states_at_the_fermi_level_per_eV_per_atom_of_its_element": {"Lu 5d": 0.7, "Lu 4f": 0.002, "Fe 3d": 0.54, "Sn 5s": 0.037, "Sn 5p": 0.16}}, "ground_state": {"method": "r²SCAN", "program": "our DFT code", "energy_above_hull_meV_per_atom": 59, "magnetic_order": "antiferromagnetic"}, "notes_on_the_results": {"notes": ["Within 1.5 eV of the Fermi level the density of states, per eV and atom and averaged over about 0.1 eV, is highest (1.41) at +1.15 eV. Within 1.5 eV of the Fermi level it is lowest (0.24) at −0.20 eV."]}, "run_times": {"this_property": ["Our DFT code, r²SCAN single point with density of states (13 atoms, 256 k-points, 1,568-point k-mesh for the density of states, spin-polarised): 1.9 min on 16 vCPUs (AMD EPYC)."]}}